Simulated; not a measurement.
{"formula": "Al5C3N", "space_group": "P6_3/mmc", "property": "vacancy", "of": {"defect": "N vacancy", "charge": 0}, "method": {"name": "r²SCAN supercell, relaxed in a fixed cell", "program": "dft", "known_error": "In 25 pure metals the vacancy's energy was 0.3 eV from the measured one on average and up to 1.1 eV off, and five vacancies other than O's in compounds with a gap were 0.2 to 1.1 eV too low; no alloy or metallic compound was checked, and of magnetic compounds only two oxides, whose O vacancies were 0.3 and 0.9 eV too high."}, "notes": ["It is in a supercell of 126 atoms that repeats every 8.8 Å.", "In the compound the chemical potential of N is at most its element's, and wherever it is lower, the vacancy costs less by as much.", "This functional tends to spread electrons that may really be localised, with a distortion and a deep level, and no starting structure was made to localise one.", "Only the neutral defect was calculated, though in a crystal with a gap a charged one may cost less.", "The remaining notes are on the crystal's structure and ground state.", "A measured crystal that otherwise matches it is reported with a distortion to a lower symmetry, which the calculated one lacks.", "The gap in r²SCAN is typically 20 to 30% too narrow, by our tests."], "caution": "Some of these results are doubtful; see the notes after them.", "values": {"formation_energy_with_its_atom_put_in_its_element_eV": 5.01, "the_same_with_no_atom_moved_eV": 5.22, "element_as": "N₂ molecules", "change_of_net_moment_muB": null}, "structure": {"cell": {"a": 3.328, "c": 20.806}, "sites": [["Al", "2c", "1/3", "2/3", 0.25], ["Al", "4e", 0, 0, 0.1541], ["Al", "4f", "1/3", "2/3", 0.0479], ["C", "2a", 0, 0, 0], ["C", "4f", "1/3", "2/3", 0.14], ["N", "2b", 0, 0, 0.25]], "relaxed_in": "r²SCAN", "starting_structure": "a measured one from the Crystallography Open Database"}, "ground_state": {"method": "r²SCAN", "program": "dft", "energy_above_hull_meV_per_atom": 47, "magnetic_order": "none"}, "notes_on_the_results": {"notes": ["Relaxing moves the nearest atoms: 5 Al by 0.04 Å outwards on average.", "It has no moment in this cell, where both spins share an odd number of electrons equally, though a lone vacancy would have at least one unpaired. The crystal's gap in r²SCAN is 1.84 eV, and the vacancy leaves 1.0 electrons in the conduction band or near it. Electrons or holes crowd the band of so small a cell, and an estimate of that, 0.25 eV, has been taken off the energy. Even so, the vacancy's energy can lie 0.5 eV from a lone one's.", "A learned potential (PET-OMat) gave DFT its first guess, and found no other low minimum by pushing the atoms around this vacancy.", "The remaining notes are on the crystal's structure and ground state.", "The crystal's relaxation began in space group P6_3mc with 18 atoms in the primitive cell, and ended within 0.03 Å of the higher symmetry of space group P6_3/mmc."]}, "run_times": {"this_property": ["The learned potential PET-OMat, relaxations of a supercell with a vacancy (125 atoms, 1 defect position): 61 s on 16 vCPUs (AMD EPYC).", "r²SCAN relaxation in a fixed cell, 2 runs (9 k-points): 39 s (126 atoms, 4 steps) and 80 s (125 atoms, 7 steps) on 16 vCPUs (AMD EPYC).", "r²SCAN single point, 4 runs (125 atoms): from 27 s (9 k-points) to 2.4 min (9 k-points, spin-polarised) on 16 vCPUs (AMD EPYC), summing to 5.6 min.", "r²SCAN single point, 2 runs (18 atoms): 16 s (63 k-points) and 21 s (84 k-points) on 4 vCPUs (AMD EPYC).", "Together these used 2.3 vCPU-hours.", "Its runs, timed or not, include those on the perfect crystal, but not any shared ones behind its element's energy."]}}